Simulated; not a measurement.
{"formula": "Co4Si", "space_group": "I4/m", "property": "surface energy and work function", "of": {"face": "(1 0 1)", "termination": "half a plane of Si, with Co at 0.59 Å beneath it as cut"}, "method": {"name": "r²SCAN on a slab", "program": "dft", "known_error": "In our r²SCAN tests on four faces of Fe and Ni, work functions were 0.25 to 1.0 eV too low, and Fe's mean surface energy matched measurement; other magnets' are untested."}, "notes": ["The slab was started in the crystal's magnetic order, and no other was tried at the face.", "The surface stress is rough: in our test on one face of a metal, it went from 0.8 to 1.9 N/m with the mesh and the thickness.", "The moments are sizes, for each element's outermost atoms, however deep those lie. Each is within a sphere whose radius is about 0.4 of its atom's shortest bond, so a change in that bond at the face changes the value by that alone.", "The cut leaves half of one plane on each side, and a face that ends in a whole plane can have very different values.", "The cut breaks 38.9 Co–Co (2.44 to 2.49 Å) and 33.3 Co–Si (2.43 to 2.51 Å) bonds per nm², for the two new faces together.", "The slab is bare and stoichiometric. A learned potential (PET-OMat) chose its cut and starting positions, from which r²SCAN relaxed it. A reconstruction may have been missed, and no other thickness was tried.", "The remaining notes are on the crystal's structure and ground state.", "r²SCAN puts the magnetic metals Cr, Fe and Co too low in energy beside many of their compounds, so one that has been made can seem unstable, most of all where that element is among its competing phases.", "r²SCAN can give a metal moments that are too large, or that the real one lacks, and can choose the wrong order."], "caution": "The crystal's structure or ground state is in some doubt; see the notes after the results.", "structure": {"cell": {"a": 5.488, "c": 3.594}, "sites": [["Co", "8h", 0.1972, 0.3969, 0], ["Si", "2a", 0, 0, 0]], "relaxed_in": "r²SCAN", "starting_structure": "a calculated one from the Alexandria database", "slab": {"atoms": 40, "thickness_A": 12.0, "surface_cell": {"a": 4.28, "b": 8.55, "gamma": 100.2}}}, "values": {"surface_energy_J_per_m2": 2.37, "work_function_eV": 4.72, "tensile_surface_stress_averaged_over_directions_N_per_m": 1.7, "outer_atoms_move_out_from_slab_middle_A": {"Si": -0.26}, "moment_within_spheres_of_topmost_atoms_μB": {"Co": 1.79}, "their_moment_within_spheres_in_the_crystal_μB": {"Co": 1.68}}, "ground_state": {"method": "r²SCAN", "program": "dft", "energy_above_hull_meV_per_atom": 84, "magnetic_order": "ferromagnetic"}, "notes_on_the_results": {"notes": ["Another cut of this face gives 2.37 J/m², as the mean of its two sides.", "Another cut of this face gives 2.42 J/m², as the mean of its two sides.", "The remaining notes are on the crystal's structure and ground state.", "Another structure of this formula, one from Alexandria in space group P-1, lies 11 meV per atom below the crystal."]}, "run_times": {"this_property": ["The learned potential PET-OMat, first guess at the structure, which DFT may not use (5 atoms): 12 s on 4 vCPUs (AMD EPYC).", "The learned potential PET-OMat, screening and relaxations of candidate slabs, 3 runs (at most 96 atoms): from 38 s (1 face) to 1.7 min (15 faces) on 16 vCPUs (AMD EPYC), summing to 3.0 min.", "r²SCAN relaxation in a fixed cell, 6 runs (spin-polarised, cell with vacuum): from 98 s (15 atoms, 121 k-points, 6 steps) to 7.6 min (40 atoms, 45 k-points, 8 steps) on 16 vCPUs, summing to 21 min.", "r²SCAN single point, 11 runs (spin-polarised): from 53 s (5 atoms, 3,718 k-points) to 7.6 min (40 atoms, 91 k-points, cell with vacuum) on 16 vCPUs (Intel Xeon), summing to 34 min.", "Together these used 16 vCPU-hours.", "These runs were for 6 cuts of its faces together."]}}